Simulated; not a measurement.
{"formula": "CaSiF6", "space_group": "Fm-3m", "property": "infrared spectrum", "method": {"name": "r²SCAN, from the harmonic vibrations at Γ and the Born charges", "program": "dft", "known_error": "In our tests of r²SCAN on 200 measured infrared and Raman lines of 41 crystals, half of the frequencies were within 1.6% and nine in ten within 7%, soft ones worst, but no intensity was compared with a measurement."}, "notes": ["By symmetry, the optical modes are A1g + Eg + T2g, seen in Raman spectra alone; 3T1u, seen in infrared spectra alone; and T1g + T2u, seen in neither.", "Only a few kinds of bond are examined in naming a mode's motion, so it may also stretch others.", "The lines are at their harmonic, transverse frequencies, and a negative one is imaginary. Stability away from Γ wasn't calculated. Intensities are areas, averaged over directions and for a mole of the formula as it's written. A relative one has the largest as 100, and is null where symmetry forbids the line. Only the main shares of the kinetic energy are given.", "The remaining notes are on the crystal's structure and ground state.", "The gap of a halide in r²SCAN is typically 25 to 35% too narrow, by our tests."], "caution": "Some of these results are doubtful; see the notes after them.", "structure": {"cell": {"a": 7.866}, "sites": [["Ca", "4a", 0, 0, 0], ["Si", "4b", 0.5, 0.5, 0.5], ["F", "24e", 0.2851, 0, 0]], "relaxed_in": "r²SCAN", "starting_structure": "a calculated one, made by putting other elements into a structure from the Materials Project or the Crystallography Open Database and relaxing it with the learned potential PET-OMat"}, "values": {"infrared_active_lines": 3, "strongest_line_cm-1": null, "as_calculated_for_the_unstable_structure": {"strongest_line_cm-1": 717, "its_intensity_km_per_mol": 2172, "total_intensity_km_per_mol": 2951, "highest_polar_longitudinal_frequency_cm-1": 836, "lines": [{"frequency_cm-1": -34, "symmetry": "T1g", "relative_intensity": null, "raman_active": false, "kinetic_energy": "F 100%", "motion": "turns SiF₆ groups"}, {"frequency_cm-1": 239, "symmetry": "T1u", "relative_intensity": 34, "raman_active": false, "kinetic_energy": "Ca 71%, F 29%"}, {"frequency_cm-1": 244, "symmetry": "T2u", "relative_intensity": null, "raman_active": false, "kinetic_energy": "F 100%", "motion": "bends SiF₆ groups"}, {"frequency_cm-1": 381, "symmetry": "T2g", "relative_intensity": null, "raman_active": true, "kinetic_energy": "F 100%", "motion": "bends SiF₆ groups"}, {"frequency_cm-1": 497, "symmetry": "T1u", "relative_intensity": 2, "raman_active": false, "kinetic_energy": "F 64%, Si 28%", "motion": "bends SiF₆ groups"}, {"frequency_cm-1": 505, "symmetry": "Eg", "relative_intensity": null, "raman_active": true, "kinetic_energy": "F 100%", "motion": "stretches Si–F antisymmetrically"}, {"frequency_cm-1": 711, "symmetry": "A1g", "relative_intensity": null, "raman_active": true, "kinetic_energy": "F 100%", "motion": "stretches Si–F symmetrically"}, {"frequency_cm-1": 717, "symmetry": "T1u", "relative_intensity": 100, "raman_active": false, "kinetic_energy": "Si 56%, F 44%", "motion": "stretches Si–F antisymmetrically"}]}}, "ground_state": {"method": "r²SCAN", "program": "dft", "energy_above_hull_meV_per_atom": 0, "magnetic_order": "none"}, "notes_on_the_results": {"notes": ["No line or strength counts as a value, since the structure is unstable.", "The Born charges, as means over directions and each element's atoms, are 2.39 for Ca, 3.65 for Si and −1.01 for F. A line's dipole needn't follow from the mean Born charges, since their principal values run from −1.69 to −0.67 for F. A flat surface's strongest phonon polariton, at which the permittivity is −1, lies at 793 cm⁻¹.", "An imaginary frequency means that in r²SCAN the crystal would distort along that vibration. Moving the atoms along the vibration at 34i cm⁻¹ would lower the space group to I4/m, R-3 or C2/m, or further, depending on how its components are combined."]}, "run_times": {"this_property": ["r²SCAN DFPT Γ-point phonons, permittivity and Born charges with their ground state (8 atoms, 4×4×4 k-mesh, further k-points of its own for the field's response): 21 s on 4 vCPUs (AMD EPYC)."]}}